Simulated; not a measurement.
{"subject": "Diffusion of one Si adatom on monolayer 1T-PtS₂", "series": ["Adatoms on monolayer 1T-PtS₂, in which the adatom changes", "Si adatoms on free-standing monolayers, in which the monolayer changes"], "substrate": "The cell has Pt₁₆S₃₂ and one adatom, in 14.09 × 14.09 Å at 60°, and is 18.0 Å high. The sheet is free-standing, with no atom held, and its unstrained r²SCAN+rVV10 lattice constant is 3.523 Å. The clean slab was relaxed in each semilocal method, also from one random shake, which found nothing lower by over 0.02 eV.", "method": {"r²SCAN+rVV10": "Plane-wave PAW in the DFT code, with a cutoff of 570 eV (the middle of a smooth one), 2 × 2 k-points centred on Γ, Gaussian smearing of 0.01 eV extrapolated to zero, and a dipole correction. Spin is collinear, with a free moment. Each site and saddle is converged to 0.03 eV/Å on DFT's own forces, and each saddle's DFT curvature along its path is negative or nearly zero, unless a doubt says otherwise. Forces had an SCF tolerance of 1e-6 eV an atom, which is looser than the default. Each energy had the default, and the program's search for lower electronic states.", "rev-vdW-DF2": "Converged in the same way at its own lattice constant (+0.8%), with a cutoff of 420 eV. Its points began at r²SCAN+rVV10's, and it had no search of its own for other sites or paths.", "PBEsol": "Converged in the same way at its own lattice constant (+0.3%), with a cutoff of 420 eV. Its points began at r²SCAN+rVV10's, and it had no search of its own for other sites or paths.", "HSE06+D3(BJ)": "Single points on r²SCAN+rVV10's structures, at 420 eV, with the search for lower electronic states. D3 has its published weights, under which its coefficients can jump along a path, so the barriers are HSE06's without it. Only each route's highest saddle was repeated.", "search": "The learned potential PET-MAD-S v1.6.0 and then PET-OMat-S v1.0.0, corrected to this case's 46 r²SCAN+rVV10 points, proposed the structures. From 8 unlike places it found 3 sites and traced 5 paths between sites. Exchange with the surface's atoms isn't covered. Every energy here is DFT's, but which sites a saddle joins, and the stability of each point in other directions, rest on that corrected potential.", "left_out": "The energies have no zero-point or thermal part, and no spin–orbit coupling. The cell is neutral, and the surface has no defects but those named."}, "known_errors": ["Against 87 measured barriers on flat faces, mostly of metals, r²SCAN+rVV10's median error is 26% (0.08 eV), more often too high than too low, which misses our mark of 20%. Between cases that share an adatom or a substrate and differ by over 0.1 eV, it has the right order in 169 of 186 pairs, with a mean error of 47% of the mean difference. The measurements have errors too, and those of different laboratories sometimes differ severalfold. Only 9 of them aren't on metals (Ge(001), Si(001), TiO2(110), graphene), and there the median error is 31% (0.09 eV), or 26% in PBEsol.", "Against 26 measured adsorption energies of metal atoms, nearly all on metals, r²SCAN+rVV10's median error is 26% (0.53 eV; always guessing the measured median gives 15%), and it binds too strongly in 21. That misses our mark of 10%.", "A harder search from other starts, begun on another potential, was made for 10 random cases of this sort. It changed 1 of 8 barriers by over 0.03 eV (+0.03 eV), and 1 more had a value in only one of the searches. Rearranged structures are only met by chance, and it met one over 0.1 eV below the usual search's lowest in none of those cases. In one its lowest site was 0.4 eV (15%) higher.", "In 5 random cases on sheets, a wider cell changed barriers by a mean of 0.01 eV (2% of their mean size) and at most 0.02 eV, and adsorption energies by a mean of 0.03 eV (1% of their mean size) and at most 0.08 eV. In 1 case the larger cell gave no barrier."], "meanings": "An adsorption energy is from the clean slab and the free atom, and is negative where the atom binds. A barrier for hopping is the highest saddle on the lowest route that was found from the adatom's lowest site to a copy of it, less that site's energy. A structure counts as rearranged, and not as a site, if an atom of the slab has left its place, or if the adatom lies over 2 Å below where it would touch the slab from above (by covalent radii).", "doubts": ["Some of these results are doubtful; see the notes after them."], "energies_eV": {"barrier for hopping, in the easiest direction": {"r²SCAN+rVV10": 0.233, "rev-vdW-DF2": 0.226, "PBEsol": 0.282, "HSE06": 0.193}, "adsorption energy": {"r²SCAN+rVV10": -2.17, "rev-vdW-DF2": -2.329, "PBEsol": -2.607, "HSE06+D3(BJ)": -2.188}}, "agreement_between_methods": ["The barrier for hopping spans 0.089 eV among these 4 methods, or 38% of their mean size.", "The adsorption energy spans 0.437 eV among these 4 methods, or 19% of their mean size.", "They agree on the sign of each energy that more than one of them gives."], "rates_per_second": {"about": "At 25, 100, 250 and 400 °C, for crossing one copy of that saddle from the site that its barrier counts from, by transition-state theory with no tunnelling or recrossing. Every method takes r²SCAN+rVV10's prefactors, which treat the adatom alone, on a held slab, as a quantum harmonic oscillator. The prefactors haven't been checked against measurements, and an error of 0.1 eV in a barrier changes a rate 49-fold at 25 °C and 5.6-fold at 400 °C.", "hopping, in the easiest direction": {"prefactor": "4.6e12, 4.5e12, 4.5e12, 4.5e12 (from vibrations of 3.6, 6.3 and 8.9 THz at the site, and 5.6 and 8.1 THz across the saddle)", "r²SCAN+rVV10": "5.3e8, 3.2e9, 2.6e10, 8.0e10", "rev-vdW-DF2": "6.9e8, 4.0e9, 3.0e10, 9.1e10", "PBEsol": "7.9e7, 7.0e8, 8.6e9, 3.5e10", "HSE06": "2.5e9, 1.1e10, 6.2e10, 1.6e11", "fastest_over_slowest": "32, 16, 7.2, 4.6"}}, "routes_in_r²SCAN+rVV10": {"barrier for hopping, in the easiest direction": "Routes of this height span the whole plane. On the corrected potential one of them has 2 moves, of 2.4 and 1.1 Å, and advances by (-3.5, 0.0) Å."}, "sites_and_saddles_in_r²SCAN+rVV10": {"lowest site": {"place": "0.6 Å from the site above Pt", "nearest_neighbours_A": "2 S at 2.24, 1 Pt at 2.71", "height_over_the_clean_slab's_outermost_atom_A": 1.47, "most_displaced_atom_of_the_slab": "S, by 0.18 Å", "adatom's_Bader_charge_e": 1.06, "adatom's_Hirshfeld_moment_muB": 0.0, "highest_filled_and_lowest_empty_level_at_the_sampled_k_points_from_the_vacuum_eV": {"r²SCAN+rVV10": [-5.09, -4.71], "HSE06+D3(BJ)": [-5.14, -4.47]}, "atoms_around_the_adatom_A": "Si 0.00 0.00 0.00; S 1.76 0.46 -1.32; S -1.76 0.46 -1.32; Pt 0.00 -0.68 -2.62; S 0.00 -2.75 -1.40; S 0.00 3.48 -1.43; Pt 1.76 2.44 -2.66; Pt -1.76 2.44 -2.66; S 0.00 1.39 -3.88"}, "saddle of the hop": {"energy_over_the_lowest_site_eV": 0.233, "place": "0.4 Å from the site above a chalcogen of the lower plane", "nearest_neighbours_A": "1 S at 2.31, 1 S at 2.32", "height_over_the_clean_slab's_outermost_atom_A": 1.6, "most_displaced_atom_of_the_slab": "S, by 0.16 Å", "adatom's_Bader_charge_e": 0.97, "adatom's_Hirshfeld_moment_muB": -0.12, "highest_filled_and_lowest_empty_level_at_the_sampled_k_points_from_the_vacuum_eV": {"r²SCAN+rVV10": [-5.1, -4.92], "HSE06+D3(BJ)": [-5.16, -4.79]}, "adatom's_rough_share_of_the_motion_along_the_path": 0.79, "atoms_around_the_adatom_A": "Si 0.00 0.00 0.00; S 1.65 -0.58 -1.51; S -1.65 -0.58 -1.52; S 0.00 2.35 -1.54; Pt 0.00 -1.68 -2.84; Pt -1.76 1.40 -2.84; Pt 1.76 1.40 -2.84; S 0.00 -3.72 -1.59; S 0.00 0.37 -4.10"}}, "clean_surface": {"band_edges_on_a_Γ_centred_3x3_mesh_from_the_vacuum_eV": {"r²SCAN+rVV10": [-6.68, -4.6], "HSE06+D3(BJ)": [-7.04, -4.33]}, "the_same_at_the_k_points_of_the_adatom's_runs,_which_can_miss_the_edges": {"r²SCAN+rVV10": [-6.68, -4.6], "HSE06+D3(BJ)": [-7.08, -4.33]}}, "free_atom": {"moment_muB": {"r²SCAN+rVV10": 2.0, "rev-vdW-DF2": 2.0, "PBEsol": 2.0, "HSE06+D3(BJ)": 2.0}}, "notes_on_the_results": {"doubts": ["For the saddle of the hop, the program warned in r²SCAN+rVV10 that it couldn't confirm the electronic state as the lowest."]}, "run_times": ["r²SCAN+rVV10 scan of a sheet's lattice constant in the DFT code (3 atoms): 19 s on 8 vCPUs (AMD EPYC).", "r²SCAN+rVV10 relaxation of a clean slab (48 atoms): 124 s on 16 vCPUs (AMD EPYC).", "search for sites and paths on the learned potential PET-MAD-S v1.6.0 (49 atoms): 52 s on 8 vCPUs (Intel Xeon).", "r²SCAN+rVV10 single points that steer the search in the DFT code, 6 runs (49 atoms): 14 to 32 s each on one H100.", "search for sites and paths on the learned potential PET-OMat-S v1.0.0, corrected to the DFT points so far, 4 runs (49 atoms): 84 to 429 s each on 8 vCPUs (AMD EPYC, Intel Xeon).", "r²SCAN+rVV10 points that settle a minimum, and its search for lower states, in the DFT code, 2 runs (49 atoms): 48 to 85 s each on one H100.", "r²SCAN+rVV10 points that settle a saddle, and its search for lower states, in the DFT code, 2 runs (49 atoms): 48 to 88 s each on one H100.", "r²SCAN+rVV10 single point of a clean slab, with the search for lower states, in the DFT code (48 atoms): 245 s on 16 vCPUs (AMD EPYC 9755).", "r²SCAN+rVV10 states of a free atom in the DFT code (1 atoms): 167 s on 8 vCPUs (AMD EPYC).", "r²SCAN+rVV10 single point of a clean slab, for its band edges, in the DFT code (48 atoms): 8 s on one H100.", "r²SCAN+rVV10 single points for the adatom's vibrations in the DFT code, 2 runs (49 atoms): 25 to 29 s each on one H100.", "rev-vdW-DF2 scan of a sheet's lattice constant in the DFT code (3 atoms): 51 s on 8 vCPUs (Intel Xeon).", "rev-vdW-DF2 relaxation of a clean slab, 2 runs (48 atoms): 15 to 245 s each on 16 vCPUs (Intel Xeon).", "rev-vdW-DF2 single point of a clean slab, with the search for lower states, in the DFT code (48 atoms): 75 s on 16 vCPUs (AMD EPYC 9755).", "rev-vdW-DF2 states of a free atom in the DFT code (1 atoms): 184 s on 8 vCPUs (AMD EPYC).", "rev-vdW-DF2 points that settle a minimum, and its search for lower states, in the DFT code (49 atoms): 37 s on one H100.", "rev-vdW-DF2 points that settle a saddle, and its search for lower states, in the DFT code, 2 runs (49 atoms): 33 to 40 s each on one H100.", "PBEsol scan of a sheet's lattice constant in the DFT code (3 atoms): 34 s on 8 vCPUs (Intel Xeon).", "PBEsol relaxation of a clean slab, 2 runs (48 atoms): 13 to 53 s each on 16 vCPUs (AMD EPYC, Intel Xeon).", "PBEsol single point of a clean slab, with the search for lower states, in the DFT code (48 atoms): 61 s on 16 vCPUs (AMD EPYC 9755).", "PBEsol states of a free atom in the DFT code (1 atoms): 39 s on 8 vCPUs (AMD EPYC).", "PBEsol points that settle a minimum, and its search for lower states, in the DFT code (49 atoms): 36 s on one H100.", "PBEsol points that settle a saddle, and its search for lower states, in the DFT code, 2 runs (49 atoms): 29 to 37 s each on one H100.", "HSE06+D3(BJ) single point of a clean slab, with the search for lower states, in the DFT code (48 atoms): 33 s on one H100.", "HSE06+D3(BJ) states of a free atom in the DFT code (1 atoms): 82 s on 8 vCPUs (AMD EPYC).", "HSE06+D3(BJ) single point of a clean slab, for its band edges, in the DFT code (48 atoms): 9 s on one H100.", "HSE06+D3(BJ) single points, with the search for lower states, in the DFT code (49 atoms): 117 s on one H100."]}